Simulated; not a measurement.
{"material": "A free film of zinc blende (F-43m) GaN with (110) faces, 7 layers of cations thick, at its crystal's own lattice, bare", "series": ["A free film of zinc blende (F-43m) GaN with (110) faces, at its crystal's own lattice, bare. What changes is the thickness.", "A free film of a compound in the phase zinc blende (F-43m) with (110) faces, 7 layers of cations thick, at its crystal's own lattice, bare. What changes is the compound."], "method": "Plane-wave PAW DFT in VASP 6.6.1, with static nuclei and a 600 eV cutoff, on a neutral periodic film of Ga7N7 with 14 Å of vacuum and a dipole correction. It was cut from the crystal's r²SCAN+rVV10 structure (indexed on a cell of 4.501, 4.501 and 4.501 Å at 90.0°, 90.0° and 90.0°), with a face of 3.183 × 4.501 Å at 90.0°. Energies are on a 5×2 k-mesh that is shifted off Γ. Levels are on a 6×4 one with Γ, which can miss a band's edge, and so are HSE06's energies, as differences from r²SCAN+rVV10's. One-shot HSE06 is HSE06's energy and levels on r²SCAN+rVV10's orbitals, without self-consistency. There is no vibrational energy, substrate or electrode. The learned potential PET-MAD, with an electrostatic term of ours, relaxed 134 arrangements of a face on 1 cut between the layers of cations, with the inside held, and then 10 whole films. With its steps, r²SCAN+rVV10 relaxed 1 structure. No larger cell was searched, and no other phase unless the film fell into it. Every atom was free, with no symmetry. The other functionals' values are single points on that structure and on its crystal's. By our own marks, a film keeps its phase if at most a twentieth of its middle layers' bonds break, as few are new, and as vectors they lie within 0.35 Å of the crystal's on average. A bond that moves by over 1.2 Å counts as broken.", "known_errors": ["r²SCAN+rVV10's bare surface energies, as means over Wulff shapes, against 17 measured on oxides, nearly all by calorimetry on powders: 28% off on average (our mark is 25%), and 7 are too large in size; the changes between them are 79% off (mark 50%), and 37 of 49 go the right way. This missed our marks. The measurements disagree too: monoclinic ZrO2 has 3.45 J/m² by its heat of solution (Radha et al., 2009), and 1.93 by that of adsorbing water (Drazin and Castro, 2015).", "r²SCAN+rVV10's shifts of the outer atoms, against 18 from diffraction on TiO2, Al2O3, MgO and ZnO: 64% off on average (our mark is 40%), and 12 are too large in size; 16 of 18 have the right sign. This missed our marks.", "The crystals' ionisation energies in HSE06, one-shot or self-consistent, against 9 from photoemission on oxides and GaN: 7% off on average (our mark is 10%), and 3 are too large in size; the changes between them are 71% off (mark 50%), and 24 of 27 go the right way. This missed our marks.", "A search with twice the effort, from another seed, found a lower form, by over 0.02 J/m², in 0 of 40 bare films that keep their phase. The largest gain was 0.00 J/m², or 0% of their mean surface energy.", "The records give the forms so found, but a film with no such start may have missed as much.", "In PBEsol, Quantum ESPRESSO's energies for each area differ from VASP's by 1.1% on average, in 82 of our bare films.", "On average over the 22 of our bare GaN films that had both, one-shot HSE06 differs from self-consistent HSE06 by 0.2% in the energy for each area, +0.15 eV (+2.4%) in the ionisation energy and -0.00 eV (-0.1%) in the gap."], "thickness_at_the_crystal's_density_nm": 1.11, "r²SCAN+rVV10_phase": "Of the 20 bonds that its middle has as cut, it has broken 0, and it has made 0 new. As vectors they lie 0.05 Å from the crystal's. The coordination there is 4.0. So it keeps its phase.", "energies": {"about": "The film's energy over that of its crystal, for the area of its two faces, so it's their mean.", "surface_energy_J_per_m2": {"r²SCAN+rVV10": 2.257, "r²SCAN": 2.03, "PBEsol": 1.938, "LDA": 2.123, "one-shot HSE06": 1.938, "HSE06": 1.932, "spread_as_percent_of_the_main_value": 14}, "the_compound's_usual_phase": "wurtzite (P6₃mc)", "the_film's_energy_over_that_phase's_crystal_meV_per_cation": {"r²SCAN+rVV10": 590.2, "r²SCAN": 532.3, "PBEsol": 507.0, "LDA": 553.8, "one-shot HSE06": 512.9, "HSE06": 511.6}, "its_own_crystal's_part_of_that_meV_per_cation": {"r²SCAN+rVV10": 13.6, "r²SCAN": 13.8, "PBEsol": 11.9, "LDA": 11.4, "one-shot HSE06": 17.9, "HSE06": 18.1}}, "r²SCAN+rVV10_stress": {"about": "The film's stress beyond its crystal's, as the mean of its two faces. It's positive where a face would shrink, and x is along the cell's first axis.", "surface_stress_N_per_m": {"xx": -0.98, "yy": -0.07, "xy": 0.0}}, "levels_eV": {"the_top's_vacuum_over_the_bottom's": {"r²SCAN+rVV10": 0.0, "r²SCAN": 0.0, "PBEsol": 0.0, "LDA": 0.0, "HSE06": 0.0}, "about_the_edges": "Against the vacuum beside each face. The film's own edges are its last filled and first empty levels, wherever in the film they lie. The crystal's edges are those of the bulk, placed by the mean potential at the middle layers' cations, so they leave out surface states and confinement.", "the_film's_own_edges": {"r²SCAN+rVV10": {"top": {"ionisation_energy": 6.02, "electron_affinity": 4.1}, "bottom": {"ionisation_energy": 6.02, "electron_affinity": 4.1}, "gap": 1.92}, "one-shot HSE06": {"top": {"ionisation_energy": 6.6, "electron_affinity": 3.8}, "bottom": {"ionisation_energy": 6.6, "electron_affinity": 3.81}, "gap": 2.79}, "HSE06": {"top": {"ionisation_energy": 6.46, "electron_affinity": 3.66}, "bottom": {"ionisation_energy": 6.46, "electron_affinity": 3.66}, "gap": 2.8}}, "the_crystal's_edges": {"r²SCAN+rVV10": {"top": {"ionisation_energy": 6.17, "electron_affinity": 4.07}, "bottom": {"ionisation_energy": 6.17, "electron_affinity": 4.07}, "gap": 2.1}, "one-shot HSE06": {"top": {"ionisation_energy": 6.72, "electron_affinity": 3.75}, "bottom": {"ionisation_energy": 6.72, "electron_affinity": 3.75}, "gap": 2.96}, "HSE06": {"top": {"ionisation_energy": 6.58, "electron_affinity": 3.58}, "bottom": {"ionisation_energy": 6.58, "electron_affinity": 3.58}, "gap": 3.0}}}, "r²SCAN+rVV10_structure": {"about": "Coordinations are Hoppe's effective ones, with their weighted bond lengths. An anion's charge is Bader's, with its hydrogens'. A face's anions are those down to 1.2 Å under its outer layer of cations.", "space_group_within_0.05_A": "Pmm2", "its_cut_leaves_two_like_faces": true, "the_crystal": {"coordination": 4.0, "bond_A": 1.949, "bader_charge_e": 1.61, "anions": ["1 N on 4 cations at 1.95 Å, -1.61 e"]}, "layers_of_cations_from_the_top": {"coordination": [3.0, 4.0, 4.0, 4.0, 4.0, 4.0, 3.0], "bond_A": [1.868, 1.949, 1.954, 1.948, 1.954, 1.949, 1.868], "bader_charge_e": [1.52, 1.6, 1.6, 1.61, 1.6, 1.6, 1.52]}, "spacings_between_them_A": [1.341, 1.65, 1.577, 1.577, 1.65, 1.342], "their_changes_from_the_crystal's_percent": [-15.7, 3.7, -0.9, -0.9, 3.7, -15.7], "each_face's_anions_and_any_foreign_ones_inside": {"top": ["1 N on 3 cations at 1.88 Å, -1.52 e"], "bottom": ["1 N on 3 cations at 1.88 Å, -1.52 e"]}, "cell_A": [[3.183, 0.0, 0.0], [0.0, 4.501, 0.0], [0.0, 0.0, 23.6]], "fractional_positions": {"N": "0.5036 0.7493 0.7033; 0.0034 0.2507 0.6351; 0.5035 0.7467 0.5676; 0.0037 0.2489 0.5000; 0.5037 0.7469 0.4324; 0.0037 0.2511 0.3648; 0.5039 0.7497 0.2967", "Ga": "0.0036 0.9503 0.6936; 0.5034 0.4959 0.6368; 0.0036 0.9968 0.5668; 0.5037 0.4992 0.5000; 0.0037 0.9970 0.4332; 0.5036 0.4963 0.3632; 0.0039 0.9507 0.3064"}}, "run_times": ["a crystal's r²SCAN+rVV10 relaxation in VASP, with steps from PET-MAD, 2 runs (2 to 4 atoms): 209 to 391 s each on 8 vCPUs (AMD EPYC).", "a search of the faces with the learned potential PET-MAD, 2 runs (14 atoms): 91 to 109 s each on 16 vCPUs (Intel Xeon).", "a film's r²SCAN+rVV10 relaxation in VASP, with steps from PET-MAD (14 atoms): 414 s on 8 vCPUs (Intel Xeon).", "a film's single points in VASP, in r²SCAN+rVV10, r²SCAN, PBEsol and the LDA, with Bader's charges by critic2 (14 atoms): 437 s on 8 vCPUs (AMD EPYC).", "a film's one-shot HSE06 single point in VASP, after one in r²SCAN+rVV10 (14 atoms): 383 s on 16 vCPUs (AMD EPYC).", "a film's HSE06 single point in VASP, after one in r²SCAN+rVV10 (14 atoms): 1,116 s on 32 vCPUs (Intel Xeon).", "a crystal's single points in VASP, in r²SCAN+rVV10, r²SCAN, PBEsol and the LDA, with Bader's charges by critic2, 3 runs (2 to 4 atoms): 138 to 286 s each on 8 vCPUs (AMD EPYC, Intel Xeon).", "a crystal's one-shot HSE06 single point in VASP, after one in r²SCAN+rVV10, 3 runs (2 to 4 atoms): 190 to 320 s each on 8 vCPUs (AMD EPYC, Intel Xeon).", "a crystal's HSE06 single point in VASP, after one in r²SCAN+rVV10, 2 runs (2 atoms): 1,002 to 2,590 s each on 16 vCPUs (AMD EPYC, Intel Xeon).", "a crystal's HSE06 single point in VASP, after one in r²SCAN+rVV10 (4 atoms): 1,666 s on 32 vCPUs (AMD EPYC)."]}